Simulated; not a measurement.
{"formula": "Ca2Ni16Ga", "space_group": "R3m", "property": "orbital make-up of the electronic states", "method": {"name": "r²SCAN, with Löwdin's projections of the states", "program": "our DFT code", "known_error": "In our tests on 61 crystals, our DFT code and VASP agreed within 0.05 eV on a centre and 1 point on a share nine times in ten, but another choice of orbitals often changes a share by 10 to 60% of itself, and typically moves a centre by 0.1 eV, or by 0.3 for an early metal's d and 0.7 for a metal's p."}, "notes": ["Our DFT code projects the states on free atoms' orbitals, made orthogonal by Löwdin's method, and our own script averages over energy, so counts and shares are approximate.", "A shell's centre is the mean energy of the middle 80% of its filled states, over all its element's atoms, and its marks are the means around their 10% and 90% points. Its count includes its share of the bonds, so a formally empty shell has one too.", "Energies are from the Fermi level, and states are counted down to −12 eV, or −17 for Ga 4s and Ga 4p. A shell may have gaps between its marks, so its centre is a mean and needn't be a level. Weight in a distant band can pull a mark far out, and the centre too.", "Densities of states are of both spins, and are converged to about 5%, except beside narrow peaks and in dips. Those at the Fermi level are averaged over about 0.1 eV, so beside a steep edge they take in its tail.", "The rest of the states lies in shells that aren't named, such as most elements' outer s, or in no orbital, as between the atoms. Most metals' empty p shells aren't projected on, so their neighbours' counts and shares take in part of that weight.", "The empty d shell of Ca is projected on for the shares, and not for the counts.", "The d shell of Ca is wide enough to take in part of the neighbours' states, so its weight at the Fermi level can be too high.", "The remaining notes are on the crystal's structure and ground state.", "r²SCAN can give a metal moments that are too large, or that the real one lacks, and can choose the wrong order."], "structure": {"cell": {"a": 8.269, "c": 12.001}, "sites": [["Ca", "3a", 0, 0, 0], ["Ca", "3a", 0, 0, 0.3089], ["Ni", "3a", 0, 0, 0.5539], ["Ni", "9b", 0.1646, 0.8354, 0.8302], ["Ni", "9b", 0.1663, 0.8337, 0.4848], ["Ni", "9b", 0.1688, 0.8312, 0.1396], ["Ni", "18c", -0.0003, 0.2926, 0.6509], ["Ga", "3a", 0, 0, 0.7487]], "relaxed_in": "r²SCAN", "starting_structure": "a calculated one from the Alexandria database"}, "values": {"filled_shells": {"Ni 3d": {"electrons_per_atom": 8.9, "centre_eV": -2.09, "lower_mark_eV": -3.9, "upper_mark_eV": -0.6}, "Ga 4s": {"electrons_per_atom": 1.3, "centre_eV": -7.72, "lower_mark_eV": -9.4, "upper_mark_eV": -2.7}, "Ga 4p": {"electrons_per_atom": 2.6, "centre_eV": -4.51, "lower_mark_eV": -6.9, "upper_mark_eV": -1.8}}, "states_at_the_fermi_level_per_eV_per_atom": 1.02, "mean_states_per_eV_per_atom_in_ranges_from_the_fermi_level": {"−1.5 to 0 eV": 1.9, "−0.3 to 0 eV": 0.98, "0 to 0.3 eV": 0.94, "0 to 1.5 eV": 0.58}, "shares_at_the_fermi_level_percent": {"Ni 3d": 88, "Ca 3d": 1, "Ga 4p": 1, "Ga 4s": 1, "the rest": 9}, "states_at_the_fermi_level_per_eV_per_atom_of_its_element": {"Ca 3d": 0.14, "Ni 3d": 1.07, "Ga 4s": 0.12, "Ga 4p": 0.21}}, "ground_state": {"method": "r²SCAN", "program": "our DFT code", "energy_above_hull_meV_per_atom": 29, "magnetic_order": "ferromagnetic"}, "notes_on_the_results": {"notes": ["Within 1.5 eV of the Fermi level the density of states, per eV and atom and averaged over about 0.1 eV, is highest (2.75) at −1.10 eV. Within 1.5 eV of the Fermi level it is lowest (0.37) at +0.90 eV."]}, "run_times": {"this_property": ["Our DFT code, r²SCAN single point with density of states, 2 runs (19 atoms, 6×6×6 k-mesh, 11×11×11 k-mesh for the density of states, spin-polarised): 3.0 to 7.8 min each on 16 vCPUs.", "Of these, the runs added for the analysis of the shells (methods run: r²SCAN) used 49 vCPU-minutes.", "Of these, the runs added for the analysis of the Fermi level (methods run: r²SCAN) used 2.1 vCPU-hours.", "A calculation may also rest on runs that weren't added for it."]}}